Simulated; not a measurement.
{"formula": "Sc5Ga2Bi2", "space_group": "Cmce", "property": "plasma frequency and Fermi velocity", "method": {"name": "r²SCAN", "program": "The DFT code and BoltzTraP2 26.3.1", "known_error": "In our tests on 28 metals, its plasma frequencies missed the measured ones by 13% in the median and were mostly too high, most of all in the magnets Fe and FeSn, at 1.7 and 2.6 times the measured."}, "notes": ["BoltzTraP2 interpolated the bands from 620 irreducible k-points. The sums over the Fermi surface are at 300 K, without spin–orbit coupling. The plasma frequency is Drude's, unscreened. All electrons are taken to have one mean free path λ, which isn't calculated. Correlations that make electrons heavier are left out.", "These are the figures of the magnetic order that is given, and can change much with that order."], "caution": "The crystal's structure or ground state is in some doubt; see the notes after the results.", "values": {"plasma_frequency_eV": 1.02, "rms_fermi_velocity_1e5_m_per_s": 1.61, "resistivity_times_mean_free_path_1e-16_ohm_m2": 85.4, "lowest_plasma_frequency_eV": 0.63, "highest_plasma_frequency_eV": 1.24, "resistivity_times_mean_free_path_along_best_axis_1e-16_ohm_m2": 59.3, "resistivity_times_mean_free_path_along_worst_axis_1e-16_ohm_m2": 196, "spin_polarisation_of_current_percent": 55}, "structure": {"cell": {"a": 14.638, "b": 7.515, "c": 7.524}, "sites": [["Sc", "4a", 0, 0, 0], ["Sc", "16g", 0.1236, 0.1671, 0.3324], ["Ga", "8f", 0, 0.1288, 0.6271], ["Bi", "8d", 0.2073, 0, 0]], "relaxed_in": "r²SCAN", "starting_structure": "a calculated one from the Alexandria database"}, "ground_state": {"method": "r²SCAN", "program": "dft", "energy_above_hull_meV_per_atom": 0, "magnetic_order": "ferromagnetic", "kind_of_order_is_decided_in_this_method": false}, "notes_on_the_results": {"notes": ["The plasma frequency is 1.24 eV along c, 1.10 along b and 0.63 along a, with a root mean square of 1.02.", "The resistivity times λ is 59.3 × 10⁻¹⁶ Ω m² along c, 75.9 along b and 196 along a, with a harmonic mean of 85.4.", "The mean plasma frequency is 0.90 eV for the majority spin and 0.49 eV for the minority spin, which add in squares. In these sums the two spins have 0.25 and 0.11 states per eV and atom, with root-mean-square velocities of 1.69 and 1.39 × 10⁵ m/s. With one relaxation time, the current's spin polarisation is 55%, in favour of the majority spin.", "The remaining notes are on the crystal's structure and ground state.", "The magnetic order is undecided, since the lowest states are too close to rank with confidence. DFT often gives a metal weak moments that the real one lacks, so this one's may not be real."]}, "run_times": {"this_property": ["r²SCAN single point with band energies, 7 runs (18 atoms, 240 k-points, spin-polarised): from 69 s (bands at 42 k-points) to 2.8 min (bands at 620 k-points) on 16 vCPUs (AMD EPYC), summing to 14 min.", "BoltzTraP2, band interpolation and Boltzmann transport, 4 runs (18 atoms, 20 bands): from 4 s (236 irreducible k-points) to 8 s (620 irreducible k-points) on 4 vCPUs (Intel Xeon), summing to 22 s.", "Together these used 3.6 vCPU-hours."]}}